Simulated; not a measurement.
{"formula": "Ag5Zn", "space_group": "P-62m", "property": "relaxed structure and formation energy", "method": {"name": "r²SCAN", "program": "dft", "known_error": "On alloys and other crystals with few anions or none in our tests, it missed measured formation enthalpies by 0.05 eV per atom and volumes by 1.5% on average. Its competing phases and elements may have used one too. Put on one zero, their energies agreed within 0.13 meV per atom in nine of ten, but about one magnetic run in fifty ended in another state."}, "notes": ["A learned potential took the relaxation's first steps, and DFT finished it. No distortion of lower symmetry was looked for, except any that an order of spins or orbitals brings, so the crystal may be unstable against one.", "The hull is built from a list of measured and predicted phases of these elements, in the same method. Most of those were relaxed by a learned potential and then loosely by DFT, which in a few left the potential's cell as it was.", "In our tests the cohesive energies of 22 transition metals missed by 0.4 eV per atom on average, and a compound carries its elements' errors in proportion.", "The states at the Fermi level are averaged over about 0.1 eV.", "A label such as Ag1 counts that element's sites, in the structure's order.", "The formation energy is relative to fcc Ag and hcp Zn."], "values": {"formation_energy_eV_per_atom": -0.006, "energy_above_hull_meV_per_atom": 13, "cohesive_energy_eV_per_atom": 2.64, "band_gap_eV": 0.0, "states_at_fermi_level_per_eV_per_atom": 0.25, "unenhanced_sommerfeld_coefficient_mJ_per_K2_per_mol_of_atoms": 0.6, "density_g_per_cm3": 9.99, "volume_Å3_per_atom": 16.75, "magnetic_order": "none", "dimensions_of_bonding": 3, "is_polar": false, "nearest_neighbours_Å": {"Ag–Ag": 2.82, "Ag–Zn": 2.85}, "neighbours": {"Ag1": "9 Ag at 2.88 Å and 3 Zn at 2.88 Å [anticuboctahedron]", "Ag2": "10 Ag (2 at 2.82, 4 at 2.88 and 4 at 2.91 Å) and 2 Zn at 2.85 Å [anticuboctahedron]", "Zn": "12 Ag (6 at 2.85 and 6 at 2.88 Å) [anticuboctahedron]"}, "lowest_mixture_of_other_formulas": [{"formula": "Ag2Zn", "space_group": "P-62m", "share_of_atoms": 0.5, "formation_energy_eV_per_atom": -0.038, "structure_is_from": "Alexandria"}, {"formula": "Ag", "share_of_atoms": 0.5}], "energy_above_that_mixture_meV_per_atom": 13}, "structure": {"cell": {"a": 4.984, "c": 4.672}, "sites": [["Ag", "2c", "1/3", "2/3", 0], ["Ag", "3g", 0.3266, 0, 0.5], ["Zn", "1a", 0, 0, 0]], "relaxed_in": "r²SCAN", "before_relaxation": {"source": "a calculated one, made by putting other elements into a structure from the Materials Project or the Crystallography Open Database and relaxing it with the learned potential PET-OMat", "space_group": "P-62m", "cell": {"a": 5.035, "c": 4.743}, "sites": [["Ag", "2c", "1/3", "2/3", 0], ["Ag", "3g", 0.3279, 0, 0.5], ["Zn", "1a", 0, 0, 0]]}}, "notes_on_the_results": {"notes": ["Another structure of this formula, one built by analogy with a form of MgAg₅, in space group R32, lies 2 meV per atom above the crystal, which counts as a tie, and has nearly the same volume.", "The relaxed crystal is itself among the listed phases, one built by analogy with a form of MgAg₅.", "No lower state came from starting with parallel spins."]}, "run_times": {"relaxation_and_ground_state": ["The learned potential PET-MAD, first guess at the structure, which DFT may not use (6 atoms): 14 s on 4 vCPUs (AMD EPYC).", "r²SCAN single point, 5 runs (6 atoms): from 8 s to 16 s (both of those: 392 k-points, spin-polarised, light settings) on 4 vCPUs (AMD EPYC), summing to 55 s.", "r²SCAN relaxation (6 atoms, 8×8×8 k-mesh, 6 steps): 28 s on 4 vCPUs (AMD EPYC).", "r²SCAN single point with band energies (6 atoms, 576 k-points, bands at 188 k-points): 16 s on 4 vCPUs (AMD EPYC).", "Together these used 7.5 vCPU-minutes."]}}